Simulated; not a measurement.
{"material": "amorphous SiO₂/largely crystalline HfO₂ with an oxide layer of 50% Ba and 50% La, at 3.6×10¹⁴ cations/cm²", "family": "thinner and thicker dipole layers between amorphous silica and largely crystalline hafnia", "design": {"dopant": "La", "codopant": "Ba", "share": 50, "cations": 4}, "added_cations_1e14_per_cm2": {"Ba": 1.81, "La": 1.81}, "method": "Learned potentials made this structure. NEP89 quenched the two films, and PET-MAD relaxed them, and then, with every mass set to 25 u, melted the middle of the stack at 5000 K, held it at 3200 K for 4.5 ps, cooled it to 1400 K in 9 ps and then to 100 K, and relaxed it. r²SCAN at 500 eV (PAW, Γ point, dipole correction) then relaxed it for up to 12 steps, towards 0.12 eV/Å. Atoms tagged 0 stayed where the potentials put them, and those tagged 2 moved as one body. The undoped stacks' and crystalline oxides' values were calculated beforehand in the DFT code, with the same PAW files. A threshold shift is the vacuum step of a blank, which is the same stack with a layer of HfO₂, less this stack's. The blank's layer has as many cations as this one. What HSE06 adds to the blank is taken from a blank with eight. No cell was tested for whether bonds still join the silica to the hafnia.", "check_against_measurements": "At this dose the method failed its check. With La, Al and Y, mean shifts from the blank were 0.165 V off, where predicting no shift gives 0.166, though the three came out in the measured order. From the stack with no layer, which wasn't the check's zero, they were 0.05 V off. The measured values were interpolated or scaled from other doses, and the other elements and quantities are unchecked at this one. No measured shift was compared for Ba. Measured with La alone, in other stacks: −55 mV for each 10¹⁴/cm² (Suarez-Segovia et al., IEEE Electron Device Letters), and −0.35 V from a cap of unknown dose (Sato et al., VLSI Symposium 2008).", "limits": "There is no silicon channel, gate metal or fixed charge, and the layer was put at the interface by hand. The potentials have no explicit long-range electrostatics. PET-MAD's energies favour large dipoles more than r²SCAN's do, so it probably exaggerates differences between layers. The slab's free faces can set its gap. The melt's height is fixed by an assumed volume for each oxide, which the added thickness mostly repeats.", "note": "This is one small glass. Its step scatters from glass to glass by 0.6 to 1.2 V, depending on the layer, so only the mean of many is a prediction. A state's shares are as the DFT code divides it among the atoms, and another division would give other shares.", "zero_of_the_shifts": "The blank only adds HfO₂ to HfO₂, which should shift nothing, yet its vacuum step lies 0.21 ± 0.05 V from that of the stack with no layer, for an unknown cause. So the zero of these shifts is unsure by about that much, and those from the blank were mostly more negative than the measured ones.", "threshold_shift_of_all_cells_V": {"mean": -0.642, "standard_error": 0.069, "cells": 128, "mean_from_the_stack_with_no_layer": -0.429}, "r2SCAN": {"vacuum_step_hafnia_less_silica_eV": -0.876, "slab_gap_eV": 4.137, "highest_filled_state_shares": {"Si": 0.0, "O": 0.96, "Hf": 0.04, "Ba": 0.0, "La": 0.0}, "lowest_empty_state_shares": {"Si": 0.0, "O": 0.42, "Hf": 0.52, "Ba": 0.01, "La": 0.05}, "threshold_shift_V": -0.931, "largest_force_left_eV_per_angstrom": 0.47, "dopants": {"Ba": {"effective_coordination_number": 5.97, "oxygen_bond_angstrom": 2.752, "share_of_its_oxygens_on_Si": 0.36, "share_of_its_oxygens_on_Hf": 0.64}, "La": {"effective_coordination_number": 5.48, "oxygen_bond_angstrom": 2.442, "share_of_its_oxygens_on_Si": 0.4, "share_of_its_oxygens_on_Hf": 0.7}}, "Si_O_Si_bridges": 43, "oxygens_on_one_Si": 10, "O_O_bonds": 0}, "structure_from_the_learned_potentials": {"cell_angstrom": [10.5, 10.5, 28.0], "elements": "Si O O Si O O Si O O O O O O O O O O O Si Si O Si O O O O Si Si O O Si O O Si Si O Si O Si Si O O O O Si Si O O O O O O O Si Si O O O Si Si Si O O Si O O O Si O O O Si O Hf Hf O Hf O O O Hf O O Hf O O O O O O Hf Hf Hf O O O O Hf O Hf Hf O O Hf Hf O O Hf O Hf Hf O Hf O Hf O Hf O O O O O Hf O O Hf O O O Hf O O O O O O O O O O O Hf O Hf O O Ba La O O Ba O La", "tags": "110110010111001001101111011001000100010100000111100100100011011010001010111222122112212221121211222211121221122221121111221122121121211221221112111111111", "positions_angstrom": [[10.267, 9.434, 15.354], [3.283, 6.817, 9.672], [6.627, 9.704, 5.379], [1.911, 2.439, 12.355], [6.803, 9.926, 9.864], [6.718, 4.893, 7.573], [4.509, 2.993, 8.286], [5.872, 2.941, 9.179], [7.6, 8.615, 7.671], [5.032, 7.239, 13.922], [7.926, 6.272, 12.38], [9.271, 9.209, 9.864], [5.556, 5.339, 5.236], [1.045, 4.351, 5.897], [4.207, 9.827, 9.862], [8.348, 3.036, 8.236], [1.243, 9.675, 5.51], [7.346, 4.756, 10.205], [1.054, 5.211, 12.417], [0.204, 8.68, 6.287], [3.277, 7.758, 12.042], [5.518, 10.094, 10.865], [2.719, 1.721, 13.541], [1.413, 8.738, 10.281], [4.457, 6.346, 7.356], [5.42, 0.974, 11.58], [2.296, 7.472, 10.784], [7.862, 9.688, 6.456], [9.864, 2.401, 6.2], [10.084, 4.617, 12.064], [4.021, 10.445, 8.396], [7.293, 3.114, 5.788], [2.915, 6.08, 5.263], [0.79, 2.136, 9.586], [3.371, 5.82, 8.418], [4.822, 3.277, 6.707], [7.117, 3.914, 8.817], [1.986, 2.118, 10.732], [1.555, 5.878, 6.152], [9.629, 3.094, 11.8], [3.652, 4.265, 8.836], [3.831, 10.454, 5.275], [1.917, 5.953, 7.734], [3.85, 1.557, 8.485], [6.113, 4.17, 6.234], [4.859, 7.522, 12.365], [5.519, 6.275, 11.462], [1.0, 5.659, 13.94], [7.192, 7.194, 15.536], [1.891, 1.73, 6.128], [5.171, 9.845, 7.414], [9.93, 2.684, 10.286], [8.015, 0.734, 6.945], [0.844, 2.901, 6.633], [7.109, 6.208, 11.0], [9.223, 9.119, 5.778], [2.683, 10.059, 7.56], [0.941, 3.118, 8.246], [0.287, 9.491, 9.376], [7.791, 8.789, 9.304], [2.395, 0.167, 6.074], [1.262, 6.352, 11.308], [0.295, 2.233, 12.68], [8.362, 2.306, 6.766], [5.637, 8.861, 11.929], [4.749, 7.971, 5.357], [0.517, 7.113, 5.895], [4.431, 6.442, 5.741], [7.458, 7.334, 9.923], [0.293, 8.938, 7.894], [0.564, 0.582, 9.24], [5.069, 9.499, 5.815], [2.124, 2.9, 16.368], [5.659, 1.974, 18.586], [6.717, 3.544, 16.048], [3.625, 9.129, 20.945], [4.742, 7.381, 21.233], [6.107, 0.378, 22.706], [7.131, 1.74, 15.272], [3.623, 5.634, 20.945], [4.74, 0.38, 21.231], [6.378, 4.614, 14.33], [7.323, 3.293, 18.05], [7.406, 9.123, 22.334], [3.625, 2.132, 20.943], [0.816, 5.876, 17.004], [8.875, 5.627, 20.945], [6.151, 2.124, 20.747], [8.55, 0.374, 22.756], [0.741, 0.241, 15.02], [8.852, 1.956, 18.534], [2.157, 9.128, 22.338], [3.726, 9.4, 17.594], [3.301, 3.882, 22.757], [5.726, 5.215, 16.901], [4.966, 2.654, 16.786], [8.55, 3.872, 22.755], [4.74, 3.882, 21.231], [8.555, 7.376, 22.762], [7.402, 2.123, 22.332], [3.78, 4.316, 17.403], [0.446, 8.104, 14.8], [9.911, 9.185, 16.925], [2.154, 2.13, 22.333], [4.966, 6.847, 15.893], [0.858, 3.88, 22.707], [8.876, 9.123, 20.944], [2.506, 1.077, 15.582], [4.208, 0.105, 15.985], [9.994, 7.375, 21.237], [9.99, 3.875, 21.232], [0.905, 9.119, 20.754], [7.405, 5.624, 22.334], [2.007, 4.223, 18.569], [0.579, 9.322, 18.53], [3.306, 7.382, 22.764], [0.536, 3.827, 17.306], [3.406, 5.422, 15.622], [5.487, 8.376, 17.222], [4.582, 0.314, 18.956], [6.153, 9.122, 20.75], [6.113, 7.376, 22.707], [1.761, 6.28, 18.895], [9.893, 2.173, 16.879], [6.108, 3.878, 22.705], [2.154, 5.63, 22.337], [2.327, 8.261, 18.643], [0.901, 2.124, 20.749], [4.721, 3.69, 19.14], [7.884, 5.839, 14.34], [6.152, 5.625, 20.749], [9.85, 3.797, 18.974], [0.903, 5.624, 20.751], [8.652, 4.462, 15.666], [1.955, 10.479, 17.367], [3.3, 0.381, 22.756], [8.874, 2.123, 20.941], [9.996, 0.402, 19.166], [0.863, 7.375, 22.712], [0.859, 0.38, 22.707], [7.28, 0.742, 18.039], [1.774, 6.708, 15.422], [3.623, 6.18, 18.175], [9.99, 0.374, 21.232], [2.218, 4.051, 12.338], [8.841, 9.951, 14.731], [7.743, 6.048, 18.416], [9.285, 1.782, 14.548], [10.371, 7.395, 19.109], [3.191, 8.016, 15.998], [5.594, 3.215, 12.166], [8.274, 2.734, 12.524], [6.847, 9.938, 16.042]]}, "structure_after_r2SCAN": {"cell_angstrom": [10.5, 10.5, 28.0], "elements": "Si O O Si O O Si O O O O O O O O O O O Si Si O Si O O O O Si Si O O Si O O Si Si O Si O Si Si O O O O Si Si O O O O O O O Si Si O O O Si Si Si O O Si O O O Si O O O Si O Hf Hf O Hf O O O Hf O O Hf O O O O O O Hf Hf Hf O O O O Hf O Hf Hf O O Hf Hf O O Hf O Hf Hf O Hf O Hf O Hf O O O O O Hf O O Hf O O O Hf O O O O O O O O O O O Hf O Hf O O Ba La O O Ba O La", "tags": "110110010111001001101111011001000100010100000111100100100011011010001010111222122112212221121211222211121221122221121111221122121121211221221112111111111", "positions_angstrom": [[9.69, 9.375, 14.997], [3.254, 6.785, 9.695], [6.627, 9.704, 5.379], [1.723, 2.606, 12.314], [6.826, 9.997, 9.834], [6.718, 4.893, 7.573], [4.509, 2.993, 8.286], [5.873, 2.942, 9.173], [7.6, 8.615, 7.671], [4.961, 7.458, 13.931], [8.028, 6.328, 12.373], [9.29, 9.306, 9.849], [5.556, 5.339, 5.236], [1.045, 4.351, 5.897], [4.238, 9.85, 9.868], [8.348, 3.036, 8.236], [1.243, 9.675, 5.51], [7.321, 4.809, 10.178], [0.787, 5.263, 12.224], [0.204, 8.68, 6.287], [3.354, 7.914, 11.961], [5.557, 10.176, 10.851], [2.479, 1.762, 13.432], [1.46, 8.815, 10.245], [4.457, 6.346, 7.356], [5.434, 1.052, 11.567], [2.324, 7.56, 10.781], [7.862, 9.688, 6.456], [9.864, 2.401, 6.2], [10.082, 4.663, 11.295], [4.021, 10.445, 8.396], [7.293, 3.114, 5.788], [2.915, 6.08, 5.263], [0.739, 2.106, 9.535], [3.371, 5.82, 8.418], [4.822, 3.277, 6.707], [7.117, 3.914, 8.817], [1.861, 2.247, 10.725], [1.555, 5.878, 6.152], [9.497, 3.172, 11.544], [3.652, 4.265, 8.836], [3.831, 10.454, 5.275], [1.917, 5.953, 7.734], [3.85, 1.557, 8.485], [6.113, 4.17, 6.234], [4.907, 7.645, 12.343], [5.58, 6.371, 11.511], [0.274, 5.519, 13.73], [7.094, 7.234, 15.559], [1.891, 1.73, 6.128], [5.171, 9.845, 7.414], [9.767, 2.34, 10.194], [8.015, 0.734, 6.945], [0.844, 2.901, 6.633], [7.176, 6.258, 11.025], [9.223, 9.119, 5.778], [2.683, 10.059, 7.56], [0.941, 3.118, 8.246], [0.314, 9.523, 9.353], [7.81, 8.843, 9.303], [2.395, 0.167, 6.074], [1.23, 6.583, 11.44], [0.102, 2.509, 12.643], [8.362, 2.306, 6.766], [5.726, 8.963, 11.938], [4.749, 7.971, 5.357], [0.517, 7.113, 5.895], [4.431, 6.442, 5.741], [7.497, 7.398, 9.948], [0.293, 8.938, 7.894], [0.707, 0.566, 9.117], [5.069, 9.499, 5.815], [1.506, 2.936, 16.014], [5.087, 2.029, 18.251], [6.253, 3.619, 15.812], [3.015, 9.176, 20.604], [4.132, 7.427, 20.893], [5.497, 0.424, 22.366], [6.639, 1.892, 14.875], [3.014, 5.681, 20.605], [4.13, 0.426, 20.891], [6.532, 4.739, 14.176], [6.765, 3.346, 17.784], [6.796, 9.17, 21.994], [3.015, 2.178, 20.603], [0.316, 6.042, 16.69], [8.265, 5.673, 20.605], [5.542, 2.17, 20.407], [7.94, 0.42, 22.416], [0.274, 0.092, 14.64], [8.296, 1.969, 18.192], [1.547, 9.174, 21.998], [3.162, 9.47, 17.351], [2.691, 3.928, 22.417], [5.153, 5.235, 16.535], [4.458, 2.724, 16.41], [7.94, 3.919, 22.415], [4.13, 3.929, 20.891], [7.945, 7.422, 22.422], [6.792, 2.17, 21.992], [3.156, 4.306, 17.021], [-0.389, 7.923, 14.418], [9.432, 9.2, 16.583], [1.544, 2.176, 21.993], [4.341, 6.9, 15.752], [0.248, 3.927, 22.367], [8.267, 9.17, 20.604], [1.948, 1.075, 15.342], [3.674, 0.149, 15.745], [9.384, 7.422, 20.896], [9.38, 3.922, 20.892], [0.296, 9.165, 20.414], [6.795, 5.671, 21.994], [1.398, 4.322, 18.157], [0.026, 9.346, 18.22], [2.696, 7.429, 22.424], [-0.179, 3.913, 16.872], [2.841, 5.499, 15.199], [4.917, 8.444, 16.964], [4.0, 0.386, 18.66], [5.543, 9.168, 20.41], [5.503, 7.422, 22.367], [1.224, 6.309, 18.562], [9.327, 2.132, 16.536], [5.498, 3.925, 22.365], [1.544, 5.677, 21.997], [1.793, 8.292, 18.36], [0.292, 2.17, 20.409], [4.068, 3.709, 18.772], [8.026, 6.051, 14.384], [5.543, 5.672, 20.409], [9.278, 3.803, 18.618], [0.293, 5.67, 20.411], [8.652, 4.641, 15.787], [1.398, 10.543, 17.121], [2.691, 0.428, 22.416], [8.264, 2.169, 20.601], [9.376, 0.396, 18.832], [0.253, 7.421, 22.372], [0.249, 0.426, 22.367], [6.685, 0.805, 17.618], [1.194, 6.748, 15.103], [3.092, 6.22, 17.716], [9.381, 0.421, 20.892], [2.071, 4.208, 12.327], [8.288, 9.977, 14.397], [7.276, 6.169, 18.064], [8.814, 1.736, 14.202], [9.795, 7.429, 18.781], [2.555, 8.096, 15.686], [5.496, 3.351, 12.146], [8.118, 2.951, 12.276], [6.226, 9.972, 15.634]]}, "run_times": ["melt and quench of 2 cells with the learned potential PET-MAD, 64 runs (153 atoms): 1,863 to 4,908 s each on 4 vCPUs (AMD EPYC, Intel Xeon).", "r²SCAN relaxation, 128 runs (153 atoms): 119 to 816 s each on 16 vCPUs (AMD EPYC, Intel Xeon).", "HSE06 single point, 4 runs (153 atoms): 329 to 444 s each on 16 vCPUs (AMD EPYC)."]}